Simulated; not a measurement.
{"formula": "BiVO2(SeO3)2", "space_group": "P2_1/c", "property": "relaxed structure and ground state", "method": {"name": "vdW-DF3-opt2", "program": "VASP 6.6.1", "in_general": "The crystal is relaxed with density functional theory in VASP, a plane-wave PAW code, using vdW-DF3-opt2, a nonlocal van der Waals functional, with spin. DFT starts from a learned potential's guess (PET-MAD or PET-OMat) where that lies near the starting structure, and from the starting structure too where the guess goes far. A few collinear magnetic orders are tried wherever a moment survives, and the relaxation keeps the starting symmetry unless such an order lowers it. All this is at 0 K, for perfectly ordered crystals, without zero-point energy, spin–orbit coupling or a Hubbard U. VASP gives the energies, forces and stresses, and our own optimiser moves the atoms and the cell, with the stress corrected for the finite cutoff.", "caveats": ["Spin–orbit coupling, which is left out, may narrow this gap. In our tests on 266 insulators with bismuth, pooled over methods from PBE and r²SCAN to hybrids and G₀W₀, it took 0.45 eV off the gap in the median, and up to 1.7."]}, "structure": {"cell": {"a": 6.784, "b": 7.156, "c": 27.112, "beta": 90.44}, "sites": [["Bi", "4e", 0.0741, 0.2333, 0.2864], ["Bi", "4e", 0.3755, 0.7309, 0.3177], ["V", "4e", 0.362, 0.0372, 0.5548], ["V", "4e", 0.3868, 0.5192, 0.5575], ["Se", "4e", 0.0304, 0.25, 0.4254], ["Se", "4e", 0.1135, 0.2329, 0.1675], ["Se", "4e", 0.205, 0.7479, 0.9565], ["Se", "4e", 0.4522, 0.7356, 0.1792], ["O", "4e", 0.0193, 0.5938, 0.8019], ["O", "4e", 0.0292, 0.5624, 0.3034], ["O", "4e", 0.0453, 0.7357, 0.1343], ["O", "4e", 0.0965, 0.5607, 0.0489], ["O", "4e", 0.1017, 0.5555, 0.5534], ["O", "4e", 0.1952, 0.7472, 0.3946], ["O", "4e", 0.3011, 0.2464, 0.0355], ["O", "4e", 0.3073, 0.2243, 0.2096], ["O", "4e", 0.2976, 0.7317, 0.23], ["O", "4e", 0.3617, 0.5586, 0.4704], ["O", "4e", 0.3649, 0.5548, 0.9679], ["O", "4e", 0.3755, 0.0622, 0.3072], ["O", "4e", 0.3756, 0.0941, 0.8041], ["O", "4e", 0.3939, 0.0678, 0.6141], ["O", "4e", 0.4194, 0.0468, 0.1152], ["O", "4e", 0.4295, 0.7508, 0.5587]], "relaxed_in": "vdW-DF3-opt2", "starting_structure": "a measured one from the Crystallography Open Database", "before_relaxation": {"space_group": "P2_1/c", "cell": {"a": 6.782, "b": 7.176, "c": 27.047, "beta": 90.3}, "sites": [["Bi", "4e", 0.0743, 0.2338, 0.289], ["Bi", "4e", 0.3823, 0.7316, 0.3182], ["V", "4e", 0.3599, 0.0396, 0.5529], ["V", "4e", 0.387, 0.5223, 0.5569], ["Se", "4e", 0.0298, 0.249, 0.4252], ["Se", "4e", 0.1079, 0.2353, 0.1683], ["Se", "4e", 0.2087, 0.7496, 0.9566], ["Se", "4e", 0.4562, 0.7366, 0.1801], ["O", "4e", 0.0179, 0.5936, 0.8022], ["O", "4e", 0.0274, 0.5639, 0.3044], ["O", "4e", 0.0385, 0.7354, 0.1347], ["O", "4e", 0.0947, 0.5642, 0.0505], ["O", "4e", 0.1004, 0.5615, 0.5552], ["O", "4e", 0.209, 0.747, 0.3954], ["O", "4e", 0.2946, 0.2479, 0.0342], ["O", "4e", 0.3042, 0.2288, 0.2076], ["O", "4e", 0.3075, 0.7336, 0.2304], ["O", "4e", 0.3613, 0.5626, 0.4719], ["O", "4e", 0.3646, 0.5622, 0.9705], ["O", "4e", 0.3732, 0.0655, 0.3074], ["O", "4e", 0.3741, 0.0946, 0.8054], ["O", "4e", 0.3984, 0.0696, 0.612], ["O", "4e", 0.4186, 0.0487, 0.114], ["O", "4e", 0.4385, 0.7485, 0.5601]]}}, "values": {"volume_Å3_per_atom": 13.71, "density_g_per_cm3": 5.51, "formation_energy_eV_per_atom": -1.468, "band_gap_eV": 2.17, "least_direct_gap_eV": 2.36, "magnetic_order": "none"}, "measured": ["The calculation began from the structure of COD 4315916 (Li et al., Inorganic Chemistry, 2010, doi:10.1021/ic100462r)."], "notes_on_the_results": {"notes": ["Relaxed BiVO₂(SeO₃)₂: space group P2_1/c, 96 atoms in the primitive cell, 13.71 Å³ per atom, 5.51 g/cm³", "Neighbours: Bi1 and Bi2 have 9 O at 2.28 to 2.81 Å. V1 and V2 have 6 O (2 at 1.64 to 1.69, 3 at 1.94 to 2.10 and 1 at 2.38 to 2.45 Å, the nearest two 102 to 104° apart) [VO₆ octahedron, uneven bonds, angles 73 to 104°]. Se1, Se2, Se3 and Se4 have 3 O at 1.68 to 1.78 Å [SeO₃ trigonal pyramid]. O1 has 1 Se at 1.75 Å and 3 Bi (1 at 2.41, 1 at 2.75 and 1 at 2.76 Å). O2 has 1 Se at 1.75 Å and 3 Bi (1 at 2.42, 1 at 2.67 and 1 at 2.81 Å). O3 and O6 have 1 Se at 1.68 to 1.70 Å and 1 Bi at 2.30 to 2.43 Å (Se–O–Bi 142 to 147°). O4 and O5 have 1 Se at 1.75 Å and 1 V at 1.94 to 1.95 Å (Se–O–V 127 to 135°). O7 and O16 have 2 V (1 at 1.68 to 1.69 and 1 at 2.07 to 2.10 Å) (133 to 157° apart). O8 has 1 Se at 1.74 Å and 2 Bi at 2.28 and 2.62 Å. O9, O12 and O13 have 1 Se at 1.74 to 1.75 Å and 2 Bi at 2.35 to 2.56 Å. O10 and O11 have 1 Se at 1.78 Å and 2 V (1 at 1.95 to 1.96 and 1 at 2.38 to 2.45 Å). O14 and O15 have 1 V at 1.64 to 1.65 Å and 1 Bi at 2.64 to 2.81 Å (V–O–Bi 142 to 150°). The shortest V–V distance is 3.45 Å.", "The strongest bonds, judged by their lengths, form a three-dimensional network, which would be layers without the V–O bonds of 2.38 Å or more.", "DFT ends in this structure both from the starting structure and from a learned potential's guess.", "Formation energy: −1.468 eV per atom, from rhombohedral Bi (space group R-3m), bcc V (space group Im-3m), trigonal Se (space group P3_121) and O₂ molecules.", "Magnetism: no moments survive from a start with parallel spins.", "Band gap (vdW-DF3-opt2): 2.17 eV, indirect, from the zone-boundary point k = (0.5, 0.5, 0) to Γ. The least direct gap is 2.36 eV, at a point near k = (0, 0.27, 0). Spin–orbit coupling, which is left out, may narrow this gap. In our tests on 266 insulators with bismuth, pooled over methods from PBE and r²SCAN to hybrids and G₀W₀, it took 0.45 eV off the gap in the median, and up to 1.7. Here k is in the reciprocal axes of the conventional cell."]}, "run_times": {"this_calculation": ["The learned potential PET-OMat, first guess at the structure, which DFT may not use (96 atoms): 28 s on 4 vCPUs (Intel Xeon).", "VASP, vdW-DF3-opt2 single point, 3 runs (96 atoms): from 32 min (9 k-points, spin-polarised, light settings) to 67 min (18 k-points) on 32 vCPUs (AMD EPYC), summing to 2.2 h.", "The learned potential PET-OMat, finite-difference Hessian to precondition DFT's relaxation, 2 runs (96 atoms): 41 to 59 s each on 4 vCPUs (AMD EPYC).", "VASP, vdW-DF3-opt2 relaxation, 2 runs (96 atoms, 9 k-points): 1.8 h (6 steps) and 2.7 h (7 steps) on 32 vCPUs.", "VASP, vdW-DF3-opt2 single point with band energies (96 atoms, 12 k-points, bands at 66 k-points): 6.1 h on 32 vCPUs (Intel Xeon).", "Together these used 409 vCPU-hours."]}}